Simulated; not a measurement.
{"formula": "MgHfPdCu", "space_group": "F-43m", "property": "orbital make-up of the electronic states", "method": {"name": "r²SCAN, with Löwdin's projections of the states", "program": "our DFT code", "known_error": "In our tests on 61 crystals, our DFT code and VASP agreed within 0.05 eV on a centre and 1 point on a share nine times in ten, but another choice of orbitals often changes a share by 10 to 60% of itself, and typically moves a centre by 0.1 eV, or by 0.3 for an early metal's d and 0.7 for a metal's p."}, "notes": ["Our DFT code projects the states on free atoms' orbitals, made orthogonal by Löwdin's method, and our own script averages over energy, so counts and shares are approximate.", "A shell's centre is the mean energy of the middle 80% of its filled states, over all its element's atoms, and its marks are the means around their 10% and 90% points. Its count includes its share of the bonds, so a formally empty shell has one too.", "Energies are from the Fermi level, and states are counted down to −12 eV, or −17 for Hf 5d. A shell may have gaps between its marks, so its centre is a mean and needn't be a level. Weight in a distant band can pull a mark far out, and the centre too.", "Densities of states are of both spins, and are converged to about 5%, except beside narrow peaks and in dips. Those at the Fermi level are averaged over about 0.1 eV, so beside a steep edge they take in its tail.", "The rest of the states lies in shells that aren't named, such as most elements' outer s, or in no orbital, as between the atoms. Most metals' empty p shells aren't projected on, so their neighbours' counts and shares take in part of that weight.", "These states are calculated without spin–orbit coupling, which would split Hf 5d."], "values": {"filled_shells": {"Hf 5d": {"electrons_per_atom": 3.3, "centre_eV": -2.4, "lower_mark_eV": -4.9, "upper_mark_eV": -0.3}, "Pd 4d": {"electrons_per_atom": 9.3, "centre_eV": -3.8, "lower_mark_eV": -4.8, "upper_mark_eV": -2.5}, "Cu 3d": {"electrons_per_atom": 9.7, "centre_eV": -3.34, "lower_mark_eV": -4.2, "upper_mark_eV": -2.6}}, "states_at_the_fermi_level_per_eV_per_atom": 0.58, "mean_states_per_eV_per_atom_in_ranges_from_the_fermi_level": {"−1.5 to 0 eV": 0.52, "−0.3 to 0 eV": 0.56, "0 to 0.3 eV": 0.64, "0 to 1.5 eV": 0.39}, "shares_at_the_fermi_level_percent": {"Hf 5d": 57, "Pd 4d": 9, "Cu 3d": 7, "the rest": 27}, "states_at_the_fermi_level_per_eV_per_atom_of_its_element": {"Hf 5d": 1.31, "Pd 4d": 0.21, "Cu 3d": 0.15}}, "structure": {"cell": {"a": 6.404}, "sites": [["Mg", "4a", 0, 0, 0], ["Hf", "4b", 0.5, 0.5, 0.5], ["Pd", "4c", 0.25, 0.25, 0.25], ["Cu", "4d", 0.75, 0.75, 0.75]], "relaxed_in": "r²SCAN", "starting_structure": "a calculated one from the Alexandria database"}, "ground_state": {"method": "r²SCAN", "program": "our DFT code", "energy_above_hull_meV_per_atom": 45, "magnetic_order": "none"}, "notes_on_the_results": {"notes": ["Within 1.5 eV of the Fermi level the density of states, per eV and atom and averaged over about 0.1 eV, is highest (0.65) at +0.20 eV. Within 1.5 eV of the Fermi level it is lowest (0.20) at +0.80 eV."]}, "run_times": {"this_property": ["Our DFT code, r²SCAN single point with density of states (4 atoms, 10×10×10 k-mesh, 18×18×18 k-mesh for the density of states): 27 s on 4 vCPUs (AMD EPYC)."]}}